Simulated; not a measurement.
{"formula": "CaAg(SeO4)2", "space_group": "C2/m", "property": "orbital make-up of the electronic states", "method": {"name": "r²SCAN, with Löwdin's projections of the states", "program": "our DFT code", "known_error": "In our tests on 61 crystals, our DFT code and VASP agreed within 0.05 eV on a centre and 1 point on a share nine times in ten, but another choice of orbitals often changes a share by 10 to 60% of itself, and typically moves a centre by 0.1 eV, or by 0.3 for an early metal's d and 0.7 for a metal's p."}, "notes": ["Our DFT code projects the states on free atoms' orbitals, made orthogonal by Löwdin's method, and our own script averages over energy, so counts and shares are approximate.", "A shell's centre is the mean energy of the middle 80% of its filled states, over all its element's atoms, and its marks are the means around their 10% and 90% points. Its count includes its share of the bonds, so a formally empty shell has one too.", "What a shell has below the lowest energy that is counted, as in the 2s bands of N, O and F, is left out, so its count can be short.", "Energies are from the valence-band top, and states are counted down to −12 eV. A shell may have gaps between its marks, so its centre is a mean and needn't be a level. Weight in a distant band can pull a mark far out, and the centre too.", "The shares of the highest filled and the lowest empty state are means over any states that are degenerate with them. Those within 0.3 eV can differ, since a flatter band nearby can outweigh that state.", "The rest of the states lies in shells that aren't named, such as most elements' outer s, or in no orbital, as between the atoms. Most metals' empty p shells aren't projected on, so their neighbours' counts and shares take in part of that weight.", "The empty d shell of Ca is projected on for the shares, and not for the counts.", "The d shell of Ca is wide enough to take in part of the neighbours' states, so its weight in the filled states can be too high.", "These states are calculated without spin–orbit coupling, which would split Se 4p.", "The remaining notes are on the crystal's structure and ground state.", "r²SCAN can choose the wrong magnetic order, or give one to a crystal that really has none."], "caution": "The crystal's structure or ground state is in some doubt; see the notes after the results.", "structure": {"cell": {"a": 8.411, "b": 5.752, "c": 7.362, "beta": 94.75}, "sites": [["Ag", "2a", 0, 0, 0], ["Ca", "2c", 0, 0, 0.5], ["Se", "4i", 0.3591, 0, 0.2421], ["O", "4i", 0.25, 0, 0.0441], ["O", "4i", 0.2587, 0, 0.4216], ["O", "8j", 0.0273, 0.2648, 0.7505]], "relaxed_in": "r²SCAN", "starting_structure": "a calculated one, made by putting other elements into a structure from the Materials Project or the Crystallography Open Database and relaxing it with the learned potential PET-OMat"}, "values": {"filled_shells": {"Ag 4d": {"electrons_per_atom": 9.4, "centre_eV": -2.55, "lower_mark_eV": -4.5, "upper_mark_eV": -0.6}, "Se 4p": {"electrons_per_atom": 1.4, "centre_eV": -5.85, "lower_mark_eV": -6.5, "upper_mark_eV": -3.6}, "O 2p": {"electrons_per_atom": 4.9, "centre_eV": -2.8, "lower_mark_eV": -6.4, "upper_mark_eV": -0.8}}, "shares_within_0.3_eV_of_the_valence_band_top_percent": {"O 2p": 61, "Ag 4d": 35, "Ca 3d": 1, "Se 4p": 1, "the rest": 3}, "shares_within_0.3_eV_of_the_conduction_band_bottom_percent": {"Ag 4d": 48, "O 2p": 43, "Se 4p": 1, "Ca 3d": 1, "the rest": 6}, "shares_of_the_highest_filled_state_percent": {"O 2p": 66, "Ag 4d": 31, "the rest": 2}, "shares_of_the_lowest_empty_state_percent": {"Ag 4d": 50, "O 2p": 41, "Se 4p": 2, "the rest": 7}}, "ground_state": {"method": "r²SCAN", "program": "our DFT code", "energy_above_hull_meV_per_atom": 34, "magnetic_order": "antiferromagnetic"}, "notes_on_the_results": {"notes": ["The remaining notes are on the crystal's structure and ground state.", "Without a U, the gap in r²SCAN of a compound with moments on an open d shell can be several times too narrow."]}, "run_times": {"this_property": ["Our DFT code, r²SCAN single point with density of states, 2 runs (24 atoms, 96 k-points, 588-point k-mesh for the density of states, spin-polarised): 1.7 to 1.8 min each on 16 vCPUs (AMD EPYC).", "Of these, the runs added for the analysis of the shells (methods run: r²SCAN) used 27 vCPU-minutes.", "Of these, the runs added for the analysis of the band edges (methods run: r²SCAN) used 29 vCPU-minutes.", "A calculation may also rest on runs that weren't added for it."]}}